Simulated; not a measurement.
{"formula": "YbB6", "space_group": "Pm-3m", "property": "the band gap in LAK, TASK, mTASK or HLE17, semilocal stand-ins for a hybrid", "method": {"name": "a meta-GGA made for gaps, starting from the crystal as relaxed in r²SCAN", "program": "VASP 6.6.1", "settings": {"functional": "HLE17"}, "run_in": "HLE17", "in_general": "Each meta-GGA is self-consistent on the ground state's structure and magnetic order, without spin–orbit coupling. In our tests against measured gaps, mean errors for s–p semiconductors and wide-gap insulators were: TASK +0.1 and −0.5 eV, mTASK +0.4 and +0.5, LAK −0.2 and −2.4, HLE17 −0.3 and −1.7, and r²SCAN −0.6 and −2.5. All were low for oxides with empty d shells, and TASK averaged −0.7 in oxides and fluorides. VASP gives the levels, and our own scripts find the band edges. Any check in GPAW calls Libxc through a wrapper of our own for LAK and HLE17, and makes some of its PAW files afresh.", "caveats": ["In an insulator, potentials of this kind put the f levels of Yb too near the Fermi level. So a real gap that involves them usually comes out too small, and is often missing where the shell holds electrons.", "HLE17's authors scaled its exchange and correlation empirically, partly to match semiconductors' measured band gaps, and this crystal may have been among those used."]}, "notes": ["In an insulator, potentials of this kind put the f levels of Yb too near the Fermi level. So a real gap that involves them usually comes out too small, and is often missing where the shell holds electrons."], "structure": {"cell": {"a": 4.111}, "sites": [["Yb", "1a", 0, 0, 0], ["B", "6f", 0.2006, 0.5, 0.5]], "relaxed_in": "r²SCAN", "starting_structure": "a calculated one from the Materials Project"}, "values": {"band_gap_in_HLE17_in_eV": 0, "excess_of_the_least_direct_gap_over_the_band_gap_in_HLE17_in_eV": null}, "notes_on_the_results": {"notes": ["Band gap in HLE17, by VASP, on the structure that r²SCAN gave: none, or under 0.05 eV, as the valence and conduction bands touch or nearly do. The valence bands' top is at a point near k = (0.43, 0.01, 0.01), and the conduction bands' bottom at a point near k = (0.49, 0.03, 0.03). The bands cross or nearly do, for instance at a point near k = (0.43, 0.01, 0.01). Here k is in the reciprocal axes of the conventional cell.", "Band gap in r²SCAN itself, by our DFT code in the ground state: none, as the valence and conduction bands overlap, by at least 0.04 eV. The valence bands' top is at a point near k = (0.34, 0.05, 0.01), and the conduction bands' bottom at a point near k = (0.5, 0.11, 0.01). The bands cross or nearly do, for instance at a point near k = (0.34, 0.05, 0.01)."]}, "run_times": {"this_calculation": ["VASP, HLE17 ground state and band-edge search (7 atoms, 500 k-points): 2.8 min on 16 vCPUs (AMD EPYC)."]}}